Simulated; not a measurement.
{"formula": "Sc3MgRh4", "space_group": "R-3m", "property": "Bader charges", "method": {"name": "r²SCAN, with Bader's analysis of the density", "program": "our DFT code", "known_error": "In our tests on over 100 crystals, our DFT code's and VASP's mean charges of an element differed by 0.01 e in the median, and by about 0.3 e at most, in perchlorates, where our DFT code's match a calculation with all the electrons."}, "notes": ["Sites are numbered by element in the order of the structure's list, and are given only where an element's atoms differ by 0.05 e or more.", "A Bader charge is not an oxidation state: in a salt it's usually smaller, and in an alloy it also counts how the atoms share the space.", "Our own script averages the atoms' charges, and gives any maximum of the density on a bond between two like atoms of a non-metal or metalloid to those atoms.", "Electrons between the atoms, as in an electride, count as an atom's unless the density has a maximum there."], "values": {"mean_charges_e": {"Sc": 1.57, "Mg": 1.57, "Rh": -1.57}, "charges_of_unlike_sites_e": {"Rh1": -1.64, "Rh2": -1.5}, "mean_basin_volumes_Å3": {"Sc": 9.9, "Mg": 5.4, "Rh": 23.3}}, "structure": {"cell": {"a": 4.5, "c": 21.981}, "sites": [["Sc", "3a", 0, 0, 0], ["Sc", "6c", 0, 0, 0.2464], ["Mg", "3b", 0, 0, 0.5], ["Rh", "6c", 0, 0, 0.1237], ["Rh", "6c", 0, 0, 0.3744]], "relaxed_in": "r²SCAN", "starting_structure": "a calculated one from the Alexandria database"}, "ground_state": {"method": "r²SCAN", "program": "our DFT code", "energy_above_hull_meV_per_atom": 0, "magnetic_order": "none"}, "run_times": {"this_property": ["Our DFT code, r²SCAN single point with Bader charges (8 atoms, 864 k-points): 22 s on 4 vCPUs (AMD EPYC)."]}}